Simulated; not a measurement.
{"material": "amorphous Ni₅₆Si₂₃Mo₂₁", "nominal_atomic_percent": {"Mo": 21.0, "Ni": 56.0, "Si": 23.0}, "how_its_cells_were_made": "The learned potential PET-MAD-S 1.6 cooled 6 melts of about 100 atoms (starting temperature 2100 to 2300 K) at 23 to 26 K/ps, with its pressure corrected to DFT's, to 45% of their starting temperature, and then to 300 K in a few ps. VASP, in r²SCAN at one k-point, without spin, then relaxed each glass's atoms and volume at 0 K. So fast a quench leaves more disorder than a real glass has, and the composition may really crystallise or unmix.", "cells": 6, "density": {"method": "The volume that VASP's r²SCAN gave after the learned potential's quench.", "known_error": "Against 31 measured amorphous metals it was 3% high on average, and its root-mean-square error in a change was 9%.", "g_per_cm3": 8.27}, "resistivity": {"method": "Calculated by the Kubo–Greenwood formula, in r²SCAN without spin, by our plane-wave PAW DFT code, at 500 eV on a shifted 3×3×3 mesh. The formula's delta function is broadened to a half-width of 0.1 eV at 1/e of its height. The cells' conductivities are averaged over the axes and then over the cells. The structure is VASP's relaxed one, with no thermal motion, so the temperature enters only by the Fermi function. Spin–orbit coupling, localisation beyond the cell, and a real sample's impurities, voids and surfaces are left out.", "known_error": "It narrowly missed our bar on 93 measured amorphous metals with under 40% of Mn, Fe and Co. It was about 10% low on average, and the root-mean-square error of the logarithm was 26% (32% among films), against 53% for one constant. By a split made afterwards, the 71 that are based on transition metals give 21% against 28%, with 83% of clearly different pairs in the right order, where our bar is 85%. All ten that measure over 300 µΩ cm came out at 0.4 to 0.7 of that. Only one of the 93 held nitrogen, and none was a boride or phosphide of an early transition metal.", "numerical_tests": "In tests on other cells, a 4×4×4 mesh moved seven resistivities by −2 to +7%. In PBEsol, 200 atoms moved three glasses' by about 1%, and raised a better conductor's by 19%. Our own sum on VASP's matrix elements agreed within 3% in three cells, in r²SCAN and PBEsol.", "cautions": ["Some of these results are doubtful; see the notes after them."], "at_300_k_microohm_cm": 160.0, "its_standard_error_over_the_cells": 4.0, "by_cell_microohm_cm": {"1": 148.0, "2": 161.0, "3": 162.0, "4": 167.0, "5": 172.0, "6": 151.0}, "at_other_broadenings_microohm_cm": {"0.05 eV": 168.0, "0.2 eV": 152.0, "0.4 eV": 148.0}, "notes_on_the_results": {"cautions": ["In cell 5, the program found no broadening at which the conductivity is level at 300 K.", "Among the checked alloys that were calculated at 100 to 200 µΩ cm, one constant did as well as this method (22%), so a small difference from another such alloy may not be real."]}}, "thermal_conductivity": {"method": "The electrons' part is from the same Kubo–Greenwood sums, in r²SCAN without spin, by our plane-wave PAW DFT code. The vibrations' part is by the harmonic theory of Allen and Feldman, in r²SCAN without spin, by our plane-wave PAW DFT code. That relaxed the atoms of cells 1 and 2 again, and found the force constants by perturbation theory, at 500 eV and Γ with the levels smeared by 0.2 eV. They were interpolated to 4×4×4 wavevectors, and the theory's delta function was given a standard deviation of 0.66 to 0.67 meV. The structure is frozen at every temperature. Anharmonicity and the long free paths of sound waves are left out.", "known_error": "It failed our check on 17 totals from laboratories, with a root-mean-square error of the logarithm of 44%, against 42% for a guess from one resistivity for all. Without one paper's three Fe–Sn films, whose values are indirect, those are 27 and 39%. By a split made afterwards, the seven non-magnetic ones, all bulk glasses of Zr or Pd, give 9 and 15%, but are too few to judge by. The electrons' part has the resistivity's error. In five non-magnetic glasses the vibrations' part was 0.4 to 0.8 of what the measured total leaves after the Wiedemann–Franz law. Only room temperature was compared.", "total_at_300_k_w_per_m_k": 5.42, "electrons_part_at_300_k_w_per_m_k": 4.65, "their_lorenz_number_v2_per_k2": 2.48e-08, "vibrations_part_at_300_k_w_per_m_k": 0.77, "total_by_temperature_w_per_m_k": {"100 K": 2.07, "150 K": 2.96, "200 K": 3.8, "250 K": 4.61, "300 K": 5.42, "400 K": 7.04, "500 K": 8.67, "600 K": 10.3}}, "thermopower": {"method": "The same Kubo–Greenwood sums, in r²SCAN without spin, by our plane-wave PAW DFT code.", "known_error": "It isn't converged in the mesh or the broadening, and halving or doubling that flipped its sign in about a third of 270 alloys. In three papers' nine glasses, eight of them based on Ca or Ga, its sign was right, and its root-mean-square error was 4 µV/K, against 6 for guessing zero. It didn't follow their changes with composition.", "at_300_k_microvolt_per_k": 3.3, "its_standard_error_over_the_cells": 1.0, "at_other_broadenings_microvolt_per_k": {"0.05 eV": 4.1, "0.2 eV": 1.8}}, "density_of_states": {"method": "Our sums over the same levels, in r²SCAN without spin, by our plane-wave PAW DFT code, each broadened by exp(−x²/s²) with s = 0.15 eV, and counting both spins.", "known_error": "It wasn't checked against measurements. A measured Sommerfeld coefficient is larger than the bare one, by the electrons' coupling to vibrations and spins.", "at_the_fermi_level_per_ev_and_atom": 0.68, "bare_sommerfeld_coefficient_mj_per_k2_and_mole_of_atoms": 1.6, "by_depth_below_the_fermi_level_per_ev_and_atom": {"0.5 eV": 1.04, "1 eV": 1.52, "1.5 eV": 1.74, "2 eV": 1.61, "2.5 eV": 1.65, "3 eV": 1.72, "3.5 eV": 1.37, "4 eV": 0.97, "4.5 eV": 0.76, "5 eV": 0.56, "5.5 eV": 0.4, "6 eV": 0.35, "6.5 eV": 0.29, "7 eV": 0.26, "7.5 eV": 0.02, "8 eV": 0.0}}, "thermodynamics": {"method": "Our harmonic sums over the modes of cells 1 and 2, in r²SCAN without spin, by our plane-wave PAW DFT code, at constant volume and with no part for electrons or spins.", "known_error": "They weren't checked against measurements. They leave out anharmonicity, expansion, the glass transition and the configurational entropy.", "heat_capacity_j_per_g_k": {"100 K": 0.212, "150 K": 0.292, "200 K": 0.336, "250 K": 0.362, "300 K": 0.377, "400 K": 0.395, "500 K": 0.403, "600 K": 0.408}, "vibrational_entropy_at_300_k_j_per_k_and_mole_of_atoms": 28.1, "zero_point_energy_mev_per_atom": 40.7}, "run_times": ["r²SCAN ground state and Kubo–Greenwood sums in our DFT code, 6 runs (100 atoms): 172 to 185 s each on 16 vCPUs (AMD EPYC).", "r²SCAN relaxation, perturbation theory and Allen–Feldman sums in our DFT code, 2 runs (100 atoms): 642 to 685 s each on 16 vCPUs (AMD EPYC)."]}